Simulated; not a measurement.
{"formula": "Ag2HgGeTe2S2", "space_group": "Fmm2", "property": "Seebeck coefficient against doping and temperature", "of": {"carriers": "electrons"}, "method": {"name": "Boltzmann equation at a constant relaxation time, on HSE06's bands with spin–orbit coupling, as our own script fitted them to its levels and r²SCAN's", "program": "The DFT code and BoltzTraP2 26.3.1", "known_error": "In our tests on five undoped semimetals at 300 K, it had the wrong sign in two, and missed the measured coefficients by 8 to 79 μV/K, while it gave another, Fe₂VAl, a false gap of about 1 eV. In later tests with the DFT code on ScAs and WSi₂, whose bands overlap by over 1 eV, it had the right signs, and missed their small coefficients by up to 7 μV/K. In our tests on 16 doped crystals with gaps under 1 eV in r²SCAN, it missed 66 measured coefficients by 20 μV/K in the median, and nine in ten by under 70."}, "notes": ["BoltzTraP2 interpolated the bands from 332 k-points that symmetry leaves distinct, and misses further points near the edges by about 2 meV.", "The undoped values hang on the gap, and the coefficient above all on the assumption that electrons and holes have the same relaxation time. At 300 K they hold only for a perfect crystal, since a real one's defects can outnumber so few carriers.", "Each mass is that of one parabolic band with as many electrons and the same conductivity or Seebeck coefficient. Those are of the electrons alone, and count the undoped crystal's own among them.", "The values without an axis are for grains of all orientations side by side.", "While one sign of carrier conducts, the coefficient depends on how the relaxation time changes with energy, and not on its length. The second set of values has scattering in proportion to the density of states, which in doped crystals missed measurements by more, nearly always falling short, and sometimes had the wrong sign.", "Doping only moves the Fermi level in the static crystal's bands, which is crude at 10²¹ per cm³. Phonon drag and polarons are left out, and whether the crystal can be so doped or so heated isn't calculated.", "The remaining notes are on the crystal's structure and ground state.", "r²SCAN+rVV10 puts Cu's and Ag's filled d levels too high, so such a compound's gap is typically 0.6 to 1.1 eV too narrow, and can close."], "caution": "Some of these results are doubtful; see the notes after them.", "structure": {"cell": {"a": 8.329, "b": 8.748, "c": 11.895}, "sites": [["Ag", "8b", 0.25, 0.25, 0], ["Hg", "4a", 0, 0, 0.2274], ["Ge", "4a", 0, 0, 0.7073], ["Te", "8c", 0, 0.2281, 0.8454], ["S", "8d", 0.2225, 0, 0.6]], "relaxed_in": "r²SCAN+rVV10", "starting_structure": "a calculated one from the Open Quantum Materials Database"}, "values": {"net_doping_per_cm3": [1e+18, 1e+19, 1e+20, 1e+21], "seebeck_coefficient_microvolt_per_K": {"300 K": [-231, -79, -43, null], "600 K": [-304, -158, -84, null], "900 K": [-179, -217, -124, null]}, "seebeck_coefficient_with_scattering_by_density_of_states_microvolt_per_K": {"300 K": [-187, -33, -6, null], "600 K": [-253, -80, -2, null], "900 K": [-217, -123, -12, null]}, "seebeck_coefficient_by_axis_microvolt_per_K": {"a": {"300 K": [-230, -80, -50, null], "600 K": [-272, -165, -95, null], "900 K": [0, -207, -137, null]}, "b": {"300 K": [-230, -80, -41, null], "600 K": [-317, -159, -81, null], "900 K": [-288, -226, -123, null]}, "c": {"300 K": [-232, -76, -39, null], "600 K": [-315, -152, -75, null], "900 K": [-286, -215, -109, null]}}, "conductivity_over_relaxation_time_1e18_per_ohm_m_s": {"300 K": [0.2, 1.8, 11, null], "600 K": [0.19, 1.6, 11, null], "900 K": [0.52, 1.5, 10, null]}, "conductivity_over_relaxation_time_by_axis_1e18_per_ohm_m_s": {"a": {"300 K": [0.17, 1.5, 11, null], "600 K": [0.17, 1.4, 11, null], "900 K": [0.59, 1.3, 10, null]}, "b": {"300 K": [0.25, 2.2, 14, null], "600 K": [0.24, 2.0, 13, null], "900 K": [0.57, 1.8, 13, null]}, "c": {"300 K": [0.19, 1.7, 9.3, null], "600 K": [0.18, 1.5, 8.9, null], "900 K": [0.41, 1.3, 8.2, null]}}, "undoped_seebeck_coefficient_microvolt_per_K": {"300 K": -432, "600 K": -205, "900 K": -140}, "undoped_seebeck_coefficient_with_scattering_by_density_of_states_microvolt_per_K": {"300 K": -728, "600 K": -358, "900 K": -231}, "undoped_seebeck_coefficient_by_axis_microvolt_per_K": {"a": {"300 K": -28, "600 K": 66, "900 K": 77}, "b": {"300 K": -649, "600 K": -366, "900 K": -289}, "c": {"300 K": -724, "600 K": -391, "900 K": -291}}, "undoped_conductivity_over_relaxation_time_1e18_per_ohm_m_s": {"300 K": 0.00032, "600 K": 0.063, "900 K": 0.46}, "undoped_conductivity_over_relaxation_time_by_axis_1e18_per_ohm_m_s": {"a": {"300 K": 0.00037, "600 K": 0.073, "900 K": 0.57}, "b": {"300 K": 0.00035, "600 K": 0.066, "900 K": 0.48}, "c": {"300 K": 0.00025, "600 K": 0.049, "900 K": 0.34}}, "undoped_carriers_of_each_sign_per_cm3": {"300 K": 1300000000000000.0, "600 K": 2.8e+17, "900 K": 2.4e+18}, "fermi_level_above_the_conduction_band_bottom_eV": {"300 K": [0.0, 0.12, 0.37, null], "600 K": [-0.06, 0.09, 0.35, null], "900 K": [-0.07, 0.05, 0.32, null]}, "conductivity_mass_in_electron_masses": {"300 K": [0.14, 0.16, 0.25, null], "600 K": [0.16, 0.18, 0.26, null], "900 K": [0.19, 0.2, 0.27, null]}, "seebeck_mass_in_electron_masses": {"300 K": [0.12, 0.13, 0.31, null], "600 K": [0.14, 0.15, 0.32, null], "900 K": [0.18, 0.2, 0.34, null]}, "highest_power_factor_over_relaxation_time_1e10_W_per_m_K2_s": {"300 K": 2.3, "600 K": 9.5, "900 K": 20}, "doping_at_that_power_factor_per_cm3": {"300 K": 2e+20, "600 K": 3e+20, "900 K": 3e+20}, "seebeck_coefficient_at_that_power_factor_microvolt_per_K": {"300 K": -32, "600 K": -64, "900 K": -92}, "with_a_coefficient_of_at_least_100_microvolt_per_K": {"highest_power_factor_over_relaxation_time_1e10_W_per_m_K2_s": {"300 K": 1.2, "600 K": 6.4, "900 K": 19}, "doping_at_that_power_factor_per_cm3": {"300 K": 3e+18, "600 K": 5e+19, "900 K": 2e+20}, "seebeck_coefficient_at_that_power_factor_microvolt_per_K": {"300 K": -147, "600 K": -101, "900 K": -100}}, "gap_of_these_bands_eV": 0.43}, "ground_state": {"method": "r²SCAN+rVV10", "program": "dft", "energy_above_hull_meV_per_atom": 71, "magnetic_order": "none"}, "notes_on_the_results": {"notes": ["The bands are r²SCAN's, corrected by a fit to HSE06's own levels at 53 k-points. Near the edges the fit misses a point that is left out of it by about 6 meV, on average.", "The bands have a gap of 0.43 eV, against an overlap of 0.02 eV in r²SCAN with spin–orbit coupling. HSE06 was made self-consistent on a thin k-mesh, which can widen a narrow gap by about 0.05 eV.", "Within 0.3 eV of their bottom, the conduction bands have minima at a point near k = (0.06, 0, 0) (one valley, in one spin–orbit branch) and at the zone-boundary point k = (1, 0, 0) (one valley, 0.25 eV higher). Here k is in the reciprocal axes of the conventional cell. Valleys with a barrier of under 15 meV between them count as one. Where the coupling parts the spins, a valley that is named for a point may lie beside it.", "If the real crystal has a gap, even HSE06 may leave it too narrow or closed, since the structure was relaxed without one, which can move the bonds that set it.", "The undoped crystal's own electrons and holes change the coefficient by 10 μV/K or more up to 10¹⁸ per cm³ at 600 K and up to 10¹⁹ at 900 K, and the second set's often at heavier doping and lower temperature too. Those values hang on the gap, and on giving electrons and holes the same relaxation time.", "A null Seebeck coefficient at one doping is where the Fermi level would lie over 0.5 eV beyond the gap, which wasn't calculated.", "The highest power factor is sought among the dopings of 10¹⁷ to 10²¹ per cm³ that give the coefficient the carriers' own sign, and leave the Fermi level within 0.5 eV of the gap. At 300, 600 and 900 K it is still rising at one of those limits. At 300, 600 and 900 K its coefficient is under 100 μV/K in size, so the carriers' own conduction of heat would leave a poor thermoelectric."]}, "run_times": {"this_property": ["r²SCAN single point, 2 runs (8 atoms): 8 s (45 k-points) and 30 s (432 k-points) on 4 vCPUs (AMD EPYC).", "r²SCAN single point with band energies, 2 runs (8 atoms, 200 k-points): 21 s (bands at 193 k-points) and 31 s (bands at 601 k-points) on 16 vCPUs (AMD EPYC).", "r²SCAN single point with band energies (8 atoms, 200 k-points, bands at 8 k-points): 18 s on 4 vCPUs (AMD EPYC).", "r²SCAN+SOC single point with band energies, 6 runs (8 atoms, 245 k-points): from 20 s (bands at 7 k-points) to 52 s (bands at 96 k-points) on 16 vCPUs (AMD EPYC), summing to 3.6 min.", "Gaussian-process model of a hybrid's correction to the bands, 4 runs: 1 to 2 s each on 4 vCPUs (AMD EPYC), summing to 6 s.", "HSE06+SOC single point with band energies, 3 runs (8 atoms, 16 k-points, light settings): from 2.2 min (bands at 14 k-points) to 3.0 min (bands at 18 k-points) on 16 vCPUs (AMD EPYC), summing to 7.4 min.", "BoltzTraP2, band interpolation and Boltzmann transport (8 atoms, 10 bands, 332 irreducible k-points): 16 s on 4 vCPUs (AMD EPYC).", "BoltzTraP2, band interpolation and search for valleys (8 atoms, 10 bands, 332 irreducible k-points): 12 s on 4 vCPUs (AMD EPYC).", "Together these used 3.3 vCPU-hours."]}}